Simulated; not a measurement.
{"formula": "Tb2S3", "space_group": "Pnma", "property": "point defect", "of": {"defect": "Y on Tb's site", "site": ["Tb", "4c", 0.01, 0.25, 0.1866]}, "method": {"name": "HSE06 supercell at one k-point, with the atoms held where r²SCAN left them after a search in PBEsol, and corrected for its size", "program": "VASP 6.6.1, with our DFT code for the band gap and the permittivities, and pydefect 0.10.1 for the correction"}, "notes": ["An electron that might trap itself beside it wasn't sought. Only the nearest neighbours are listed, so longer bonds may be left out.", "The remaining notes are on the crystal's structure and ground state.", "Tb is calculated as trivalent, with its 4f electrons held in the core, so their moment and levels are left out. Its PAW file is pslibrary's, regenerated with an added f projector that was set by agreement with VASP."], "structure": {"cell": {"a": 10.676, "b": 3.886, "c": 10.503}, "sites": [["Tb", "4c", 0.01, 0.25, 0.1866], ["Tb", "4c", 0.1919, 0.25, 0.504], ["S", "4c", 0.1193, 0.25, 0.9444], ["S", "4c", 0.2724, 0.25, 0.1961], ["S", "4c", 0.454, 0.25, 0.8731]], "relaxed_in": "r²SCAN", "starting_structure": "a calculated one from the Materials Project"}, "values": {"host_band_gap_eV": 1.32, "stable_charges": [0], "transition_levels": []}, "ground_state": {"method": "r²SCAN", "program": "our DFT code", "energy_above_hull_meV_per_atom": 0, "magnetic_order_without_4f_moments": "none"}, "notes_on_the_results": {"notes": ["Charges from +2 to −2 were calculated, in a supercell of 60 atoms whose images lie 10.5 Å apart. There, at one mean-value k-point, away from Γ, VASP relaxed 17 defect structures with PBEsol, and then, with r²SCAN, the best at each charge that the defect held. A relaxation stops, often at its first step in the second functional, once it is predicted to gain under 4 meV more in the first or 8 meV in the second, and that gain is counted. One that runs out of steps may have up to 50 meV left. The size correction (after Kumagai and Oba) uses a static permittivity of 16.9 to 18.4 by axis. Of two sites it is on the one that is lowest at a charge of 0, by 0.02 eV in PBEsol. Its other charges were started only there, and on another site its levels may differ.", "VASP then ran HSE06 on one of the defect's structures and on the perfect cell, with the atoms held. Those are the states that were stable in r²SCAN or might become so, and the hybrid hasn't tested any other charge. The valence-band top is the perfect cell's highest level, moved by r²SCAN's step from its k-point to the true top, and the gap of 1.3 eV is HSE06's by our DFT code. The 4f electrons of Tb are held in the core, so any band edge, level or trapping that they would bring is left out.", "The defect is neutral at every Fermi level, with no level found in the gap. No positive state was found to be stable in the gap. No negative state was found to be stable in the gap.", "Counting from the valence-band top, the study from r²SCAN's energies, in the same gap, has no level in the gap.", "At a charge of 0, it has 7 S at 2.74 to 2.81 Å, where Tb had 7 S at 2.75 to 2.82 Å.", "The remaining notes are on the crystal's structure and ground state.", "At its size, the gap in r²SCAN is typically 20 to 40% too narrow, by our tests, and can be under half the real one."], "on_the_method": {"known_error": "This sort of defect wasn't checked systematically, but donors' levels deeper than 0.1 eV were 0.3 eV from measured ones on average, and anion vacancies' 0.5 eV."}}, "run_times": {"this_property": ["Our DFT code, r²SCAN single point (20 atoms, 24 k-points): 10 s on 4 vCPUs (AMD EPYC).", "Our DFT code, HSE06 single point (20 atoms, 32 k-points): 84 s on 32 vCPUs (AMD EPYC).", "Our DFT code, r²SCAN single point with band energies (20 atoms, 48 k-points, bands at 4 k-points): 20 s on 4 vCPUs (AMD EPYC).", "Our DFT code, r²SCAN DFPT Γ-point phonons, permittivity and Born charges with their ground state (20 atoms, 72 k-points, 432-point k-mesh for the field's response in a reduced basis): 13 min on 16 vCPUs (AMD EPYC).", "pydefect, finite-size charge corrections, 19 runs: 2 to 5 s each on 4 vCPUs (AMD EPYC), summing to 62 s.", "Its runs, timed or not, include those on the perfect crystal, and the semilocal search for the defect's structures."]}}